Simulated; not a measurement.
{"formula": "CsAc(CO3)2", "space_group": "C2/c", "property": "effective masses", "method": {"name": "r²SCAN without spin–orbit coupling or phonons, as the bare bands' conductivity masses, averaged over each edge's carriers at 300 K", "program": "The DFT code and BoltzTraP2 26.3.1"}, "notes": ["A carrier's mass is the harmonic mean over directions.", "The distance to the next band is the least at one k-point, among the states within 0.1 eV of the edge.", "Coordinates of k are in the reciprocal axes of the conventional cell.", "The remaining notes are on the crystal's structure and ground state.", "The gap in r²SCAN is typically 20 to 30% too narrow, by our tests."], "caution": "Some of these results are doubtful; see the notes after them.", "values": {"electron_mass_mₑ": 1.4, "electron_masses_by_direction_mₑ": {"at 2° from the normal to the bc plane": 0.88, "along b": 1.5, "at 2° from c": 3.2}, "electron_density_of_states_mass_mₑ": 1.6, "effective_density_of_conduction_states_at_300_K_per_cm3": 4.9e+19, "conduction_bottom_at": "zone-boundary point k = (0, 1, 0)", "distance_to_the_next_conduction_band_eV": 0.2, "hole_mass_mₑ": 9.2, "hole_masses_by_direction_mₑ": {"at 2° from c": 4.0, "at 2° from the normal to the bc plane": 24, "along b": 27}, "hole_density_of_states_mass_mₑ": 14, "effective_density_of_valence_states_at_300_K_per_cm3": 1.4e+21, "valence_top_at": "near k = (0, 0.48, 0)", "distance_to_the_next_valence_band_eV": 0.0}, "structure": {"cell": {"a": 9.439, "b": 10.039, "c": 7.656, "beta": 112.68}, "sites": [["Cs", "4e", 0, 0.1162, 0.25], ["Ac", "4e", 0, 0.6094, 0.25], ["C", "8f", 0.2269, 0.3853, 0.2545], ["O", "8f", 0.093, 0.3878, 0.1143], ["O", "8f", 0.1781, 0.2084, 0.7312], ["O", "8f", 0.2423, 0.0208, 0.623]], "relaxed_in": "r²SCAN", "starting_structure": "a calculated one from the Alexandria database"}, "ground_state": {"method": "r²SCAN", "program": "dft", "energy_above_hull_meV_per_atom": 0, "magnetic_order": "none"}, "notes_on_the_results": {"notes": ["The valence band comes within 0.02 eV of its top at the zone-boundary point k = (0, 1, 0) too."], "on_the_method": {"known_error": "We have no test on bands as narrow as its holes', whose masses depend strongly on the functional, and whose real carriers often hop as small polarons, while in our tests the electrons' masses of 12 semiconductors were 8% off HSE06's."}}, "run_times": {"this_property": ["r²SCAN single point with band energies, 5 runs (20 atoms, 36 k-points): from 9 s (bands at 52 k-points) to 61 s (bands at 285 k-points) on 16 vCPUs, summing to 3.0 min.", "r²SCAN single point with band energies (20 atoms, 36 k-points, bands at 1 k-point): 27 s on 4 vCPUs (Intel Xeon).", "BoltzTraP2, band interpolation and Boltzmann transport (20 atoms, 6 bands, 563 irreducible k-points): 5 s on 4 vCPUs (AMD EPYC).", "Together these used 49 vCPU-minutes."]}}